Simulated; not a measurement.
{"formula": "FeInF6", "space_group": "R-3", "property": "lattice thermal conductivity", "of": {"temperature_K": 300}, "method": {"name": "the phonons' Boltzmann equation with three-phonon, four-phonon and isotope scattering but none by spins, and wave-like tunnelling between branches, on forces from r²SCAN+U", "program": "The DFT code, phono3py 4.13 and FourPhonon 1.3, with our own scripts for the force constants", "known_error": "In our test of r²SCAN near 300 K on 44 crystals that are bonded in three dimensions, it lay typically 13% above single crystals' measured values and 50% above polycrystals', and one in ten was off by a factor of 2. None of those was a metal or a magnet, or held hydrogen."}, "notes": ["The crystal is taken as perfectly ordered, and any mixing of its elements on one kind of site, as in a solid solution, would usually lower the conductivity, and greatly if their masses differ widely.", "The conductivity is a mean over directions, for the perfect lattice as it is at 0 K, whether or not that survives to this temperature.", "The force constants were fitted to the forces in 84 randomly displaced supercells, with Born charges found by perturbation theory with PBEsol+U, on the crystal as relaxed in that, with a U of 3.5 eV on Fe.", "The strongest bonds set the cubic forces' share, which says little of a loosely held atom.", "The carriers' medians are weighted by the heat that each mode carries, and that of the free path needn't be the product of the other two. These medians follow whichever modes still carry the heat, so more scattering can raise them.", "Branches are counted from the lowest at each wavevector.", "The phonons' mesh has 1,089 wavevectors, and a listed mode's share of the heat is that of all its equivalent wavevectors together. The modes nearest Γ also stand for the longer waves that the mesh misses, so their shares, and those of the lowest frequencies, depend on the mesh.", "Tunnelling between branches is in the conductivity, and is left out of the shares of the heat and of the medians.", "The heat capacity and the diffusivity too are the vibrations' alone.", "Wavevectors q are in the reciprocal axes of the conventional cell.", "The remaining notes are on the crystal's structure and ground state.", "In our tests on five chlorides and bromides, the gap in r²SCAN with a U was up to 1.5 eV too narrow. We have tested no fluoride, whose gap may be several eV too narrow.", "r²SCAN+U can choose the wrong magnetic order, or give one to a crystal that really has none."], "values": {"conductivity_W_per_m_K": 5.2, "conductivity_by_axis_W_per_m_K": {"a": 4.5, "b": 4.5, "c": 6.4}, "isotopically_pure_conductivity_W_per_m_K": 5.2, "conductivity_in_100_nm_grains_W_per_m_K": 4.0, "conductivity_by_axis_within_one_100_nm_grain_W_per_m_K": {"a": 3.6, "b": 3.6, "c": 4.8}, "frequency_below_which_heat_is_carried_in_100_nm_grains_cm-1": {"50%": 65, "90%": 251}, "percent_of_heat_by_the_lowest_three_branches_in_100_nm_grains": 81, "lattice_thermal_diffusivity_mm2_per_s": 2.0, "isochoric_heat_capacity_MJ_per_m3_K": 2.56, "heat_carriers": {"median_free_path_nm": 17, "median_speed_km_per_s": 2.9, "median_lifetime_ps": 5.7, "percent_of_heat_capacity_that_carries_half_the_heat": 2.1}, "frequency_below_which_heat_is_carried_cm-1": {"50%": 56, "90%": 169}, "percent_of_heat_by_frequency_cm-1": {"0 to 50": 42, "50 to 100": 43, "100 to 150": 4, "150 to 200": 3, "200 to 250": 1, "250 to 300": 1, "300 to 350": 2, "over 350": 4}, "percent_of_heat_by_branch": {"1": 35, "2": 33, "3": 17, "4": 1, "5": 1, "6": 1, "7 to 24": 12}, "modes_that_carry_the_most_heat": [{"branch": 2, "at": "q = (1/11, 0, 0)", "equivalent_wavevectors": 6, "frequency_cm-1": 19, "speed_km_per_s": 3.9, "lifetime_ps": 42, "percent_of_heat": 4.4}, {"branch": 1, "at": "q = (1/11, 0, 0)", "equivalent_wavevectors": 6, "frequency_cm-1": 16, "speed_km_per_s": 3.5, "lifetime_ps": 50, "percent_of_heat": 4.3}, {"branch": 2, "at": "q = (0, 1/11, 1/3)", "equivalent_wavevectors": 6, "frequency_cm-1": 25, "speed_km_per_s": 3.4, "lifetime_ps": 35, "percent_of_heat": 2.9}, {"branch": 3, "at": "q = (1/11, 0, 0)", "equivalent_wavevectors": 6, "frequency_cm-1": 28, "speed_km_per_s": 4.7, "lifetime_ps": 18, "percent_of_heat": 2.8}, {"branch": 1, "at": "q = (0, 1/11, 1/3)", "equivalent_wavevectors": 6, "frequency_cm-1": 21, "speed_km_per_s": 2.5, "lifetime_ps": 35, "percent_of_heat": 1.6}, {"branch": 3, "at": "q = (0, 0, 1/3)", "equivalent_wavevectors": 2, "frequency_cm-1": 34, "speed_km_per_s": 4.2, "lifetime_ps": 24, "percent_of_heat": 1.4}, {"branch": 2, "at": "q = (2/11, −1/11, 1/3)", "equivalent_wavevectors": 6, "frequency_cm-1": 38, "speed_km_per_s": 4.0, "lifetime_ps": 14, "percent_of_heat": 1.2}, {"branch": 3, "at": "q = (1/11, 0, 1/3)", "equivalent_wavevectors": 6, "frequency_cm-1": 44, "speed_km_per_s": 4.2, "lifetime_ps": 8.9, "percent_of_heat": 1.2}], "heat_capacity_weighted_anharmonic_linewidth_percent_of_frequency": 3.3, "cubic_forces_at_classical_thermal_displacements_percent_of_harmonic": 21, "four_phonon_percent_of_heat_carrying_phonons_scattering": 13, "tunnelling_percent_of_conductivity": 7}, "structure": {"cell": {"a": 5.188, "c": 14.01}, "sites": [["Fe", "3a", 0, 0, 0], ["In", "3b", 0, 0, 0.5], ["F", "18f", 0.0138, 0.3813, 0.747]], "relaxed_in": "r²SCAN+U (U = 2.5 eV on Fe)", "starting_structure": "a calculated one, made by putting other elements into a structure from the Materials Project or the Crystallography Open Database and relaxing it with the learned potential PET-OMat"}, "ground_state": {"method": "r²SCAN+U", "program": "dft", "energy_above_hull_meV_per_atom": 7, "magnetic_order": "antiferromagnetic"}, "notes_on_the_results": {"notes": ["The forces are those of the antiferromagnetic state that was calculated, at 0 K. Its spins then have less symmetry than the crystal, so the fit averages the force constants over their domains, and misses the harmonic forces by 0.2%. Heat that the spins carry is left out, and so is their scattering of phonons. That scattering would lower the lattice's part, above all where the spins are disordered. In our test at 300 K, MnF₂, MnO and MnTe, and NiO and Fe₂O₃ with a U, came out at 0.7 to 1.4 times their measured conductivities, but Cr₂O₃ at 3.4 times.", "The conductivity would be 15% higher without four-phonon scattering, and 1% lower in the relaxation-time approximation.", "Our own correction for the longest sound waves, which phono3py's mesh samples poorly, gives 9% of the conductivity.", "The grains' walls are taken to scatter every phonon. The conductivity in grains includes 0.34 W/(m K) of tunnelling, which was calculated again with the walls' scattering added to the modes' widths. The values by axis within one grain include tunnelling.", "Tunnelling isn't calculated again for the mean values without four-phonon scattering and with one isotope of each element, but is held at 0.34 W/(m K).", "By the fitted force constants, the lowest optical mode at Γ is 122 cm⁻¹, with 100% of its kinetic energy on F; and the lowest mode of the waves that double the cell, at q = (0, 1/2, 1), is 54 cm⁻¹, with 49% of its kinetic energy on In, 29% on F and 22% on Fe. A mode can be low because its atoms are heavy, so these shares needn't show which atom is held most loosely.", "A separate calculation of its harmonic spectrum, by frozen waves, found no imaginary mode at its own wavevectors."]}, "run_times": {"this_property": ["Drawing of randomly displaced supercells: 2 s on 4 vCPUs (Intel Xeon).", "r²SCAN+U single point, 88 runs (spin-polarised): from 8 s (48 atoms, 6 k-points) to 31 s (80 atoms, 2×2×2 k-mesh) on 16 vCPUs (AMD EPYC), summing to 24 min.", "PBEsol+U single point (16 atoms, 48 k-points, spin-polarised): 14 s on 4 vCPUs (AMD EPYC).", "PBEsol+U single point (16 atoms, 168 k-points, spin-polarised): 14 s on 16 vCPUs (AMD EPYC).", "PBEsol+U relaxation (16 atoms, 48 k-points, spin-polarised, 7 steps): 13 s on 16 vCPUs (AMD EPYC).", "PBEsol+U single point with band energies, 2 runs (16 atoms, 168 k-points, spin-polarised): 18 s (bands at 60 k-points) and 24 s (bands at 156 k-points) on 16 vCPUs (AMD EPYC).", "PBEsol+U DFPT permittivity and Born charges with their ground state (16 atoms, 48 k-points, further k-points of its own for the field's response, spin-polarised): 36 s on 16 vCPUs (AMD EPYC).", "phono3py and FourPhonon, phonon Boltzmann transport with three-phonon scattering and randomly sampled four-phonon processes, after a fit of force constants to given forces (8 atoms, 1,089 three-phonon q-points): 2.8 min on 16 vCPUs (AMD EPYC).", "Together these used 7.6 vCPU-hours."]}}